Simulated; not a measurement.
{"material": "amorphous SiO₂/largely crystalline HfO₂ with an oxide layer of 50% Li and 50% Sr", "family": "dipole layers between amorphous silica and largely crystalline hafnia", "design": {"dopant": "Sr", "codopant": "Li", "share": 50}, "added_cations_1e14_per_cm2": {"Li": 3.63, "Sr": 3.63}, "method": "Learned potentials made this structure. NEP89 quenched the two films, and PET-MAD relaxed them, and then, with every mass set to 25 u, melted the middle of the stack at 5000 K, held it at 3200 K for 4.5 ps, cooled it to 1400 K in 9 ps and then to 100 K, and relaxed it. r²SCAN at 500 eV (PAW, Γ point, dipole correction) then relaxed it for up to 12 steps, towards 0.12 eV/Å. Atoms tagged 0 stayed where the potentials put them, and those tagged 2 moved as one body. The undoped stacks' and crystalline oxides' values were calculated beforehand in the DFT code, with the same PAW files. A threshold shift is the vacuum step of a blank, which is the same stack with a layer of HfO₂, less this stack's.", "check_against_measurements": "This method missed its check: for six elements, differences between mean shifts were 0.32 V off, where 0.25 was allowed and predicting no change gives 0.44. That supports a large change's direction, and not its size. The other quantities are unchecked. No measured shift was compared for Li. Measured with Sr alone, in other stacks: the most negative of five caps of unknown dose (Kirsch et al., Applied Physics Letters, 2008), whose shifts were 0.25 to 0.6 V in size (Sivasubramani et al., VLSI Symposium 2007).", "limits": "There is no silicon channel, gate metal or fixed charge, and the layer was put at the interface by hand. The potentials have no explicit long-range electrostatics. PET-MAD's energies favour large dipoles more than r²SCAN's do, so it probably exaggerates differences between layers. The slab's free faces can set its gap. The melt's height is fixed by an assumed volume for each oxide, which the added thickness mostly repeats.", "note": "This is one small glass. Its step scatters from glass to glass by 0.6 to 1.2 V, depending on the layer, so only the mean of many is a prediction. A state's shares are as the DFT code divides it among the atoms, and another division would give other shares.", "zero_of_the_shifts": "The blank only adds HfO₂ to HfO₂, which should shift nothing, yet its vacuum step lies 0.26 ± 0.05 V from that of the stack with no layer, for an unknown cause. So the zero of these shifts is unsure by about that much, and those from the blank were mostly more negative than the measured ones.", "threshold_shift_of_all_cells_V": {"mean": -0.884, "standard_error": 0.082, "cells": 128, "mean_from_the_stack_with_no_layer": -0.619}, "r2SCAN": {"vacuum_step_hafnia_less_silica_eV": -0.763, "slab_gap_eV": 3.957, "highest_filled_state_shares": {"Si": 0.02, "O": 0.95, "Hf": 0.01, "Sr": 0.02, "Li": 0.0}, "lowest_empty_state_shares": {"Si": 0.0, "O": 0.4, "Hf": 0.6, "Sr": 0.0, "Li": 0.0}, "threshold_shift_V": -1.329, "largest_force_left_eV_per_angstrom": 0.077, "dopants": {"Li": {"effective_coordination_number": 3.0, "oxygen_bond_angstrom": 1.961, "share_of_its_oxygens_on_Si": 0.67, "share_of_its_oxygens_on_Hf": 0.58}, "Sr": {"effective_coordination_number": 5.87, "oxygen_bond_angstrom": 2.55, "share_of_its_oxygens_on_Si": 0.64, "share_of_its_oxygens_on_Hf": 0.64}}, "Si_O_Si_bridges": 39, "oxygens_on_one_Si": 18, "O_O_bonds": 0}, "structure_from_the_learned_potentials": {"cell_angstrom": [10.5, 10.5, 28.0], "elements": "Si O Si Si Si O O O O Si O O Si O O O O O Si O O Si O O Si Si O Si O Si O O O O Si O O Si O Si O O O Si Si O Si Si Si O Si O O O Si O O O O O O O O Si O O O O O Si O O O Hf Hf Hf Hf Hf Hf O Hf O Hf O O O O O Hf Hf O O O O Hf O O O Hf O O O O O Hf O O O O Hf Hf Hf Hf O O O O O O O O Hf O Hf O O O Hf O O O O Hf O O O O Hf O Hf O O Hf O Sr Li Sr O O Li Sr Li O O Li Sr O O", "tags": "11110110001110111110001100100110001001000111100100111100011001000011011112122121111121212221122221111212121121221211221111211221112211222222122211111111111111", "positions_angstrom": [[0.549, 6.745, 14.392], [9.588, 6.148, 14.678], [7.162, 7.629, 11.901], [2.248, 7.18, 9.377], [8.864, 7.868, 6.281], [10.298, 2.121, 12.061], [1.538, 5.805, 9.819], [5.533, 2.681, 6.618], [7.373, 4.471, 5.979], [2.384, 2.802, 8.834], [1.97, 10.432, 11.766], [9.04, 3.684, 10.245], [4.451, 7.465, 13.147], [10.433, 10.126, 8.509], [3.962, 8.886, 12.612], [8.878, 1.195, 9.813], [9.778, 7.388, 10.208], [3.178, 1.68, 9.65], [8.332, 7.374, 9.364], [9.747, 3.645, 5.33], [7.304, 3.575, 8.423], [9.928, 2.061, 5.71], [1.073, 8.017, 15.325], [0.35, 7.484, 12.826], [4.35, 5.27, 8.738], [6.373, 3.944, 7.129], [4.142, 9.846, 10.187], [0.784, 9.171, 7.497], [3.167, 4.187, 8.619], [9.942, 6.691, 11.724], [2.548, 4.006, 11.652], [6.188, 0.344, 5.6], [8.029, 0.079, 7.445], [1.421, 7.861, 8.183], [1.287, 4.537, 10.775], [2.064, 2.247, 7.371], [4.922, 0.519, 7.952], [7.381, 9.698, 14.312], [10.311, 8.581, 6.36], [8.949, 4.845, 6.111], [3.718, 6.763, 8.818], [2.361, 8.082, 10.675], [8.375, 6.595, 12.183], [8.537, 4.47, 8.964], [4.559, 0.762, 9.533], [1.906, 10.106, 6.814], [2.13, 1.106, 6.237], [9.019, 2.266, 11.118], [5.07, 1.144, 6.452], [5.334, 5.141, 7.47], [3.413, 1.683, 15.537], [2.278, 2.934, 15.747], [5.693, 1.457, 10.366], [7.857, 5.838, 9.442], [7.746, 10.481, 5.839], [3.649, 1.097, 5.654], [9.071, 6.394, 5.606], [5.182, 4.831, 10.069], [5.743, 6.876, 12.218], [9.815, 1.931, 7.339], [0.899, 1.515, 5.239], [1.572, 5.52, 14.486], [9.45, 4.824, 7.668], [9.256, 0.728, 8.278], [8.181, 7.773, 7.766], [7.981, 8.925, 5.4], [3.443, 6.27, 12.743], [7.183, 8.912, 12.847], [8.751, 1.072, 5.122], [3.063, 9.4, 11.324], [7.287, 8.159, 10.343], [1.09, 3.232, 9.756], [2.8, 0.606, 14.597], [6.974, 9.211, 22.448], [5.193, 7.955, 16.604], [8.724, 6.627, 21.35], [5.222, 1.376, 21.347], [3.572, 5.263, 18.796], [5.222, 6.625, 21.351], [7.624, 3.663, 18.08], [6.791, 5.342, 18.646], [7.032, 1.055, 17.156], [6.603, 2.472, 14.056], [6.587, 6.561, 17.061], [1.721, 0.006, 22.818], [1.935, 4.002, 18.69], [10.477, 5.219, 20.87], [5.469, 9.158, 18.321], [10.473, 9.214, 22.449], [1.722, 6.626, 21.354], [10.469, 10.468, 20.865], [1.722, 1.157, 19.201], [1.771, 6.502, 19.207], [3.471, 10.463, 20.863], [10.473, 3.962, 22.451], [6.974, 2.489, 21.059], [1.72, 2.812, 22.875], [8.72, 9.26, 18.354], [4.365, 4.804, 11.863], [6.6, 0.552, 13.84], [8.714, 6.08, 19.169], [8.724, 8.063, 22.876], [8.76, 1.246, 19.215], [5.222, 0.004, 22.82], [7.004, 10.386, 18.727], [10.474, 7.744, 21.059], [8.165, 2.85, 15.2], [4.875, 2.39, 15.254], [8.721, 0.005, 22.824], [3.589, 10.322, 18.589], [8.724, 1.376, 21.349], [3.473, 9.212, 22.448], [10.341, 10.339, 18.773], [1.722, 8.066, 22.878], [5.193, 1.042, 19.235], [10.441, 1.062, 17.134], [6.975, 10.462, 20.864], [3.472, 7.738, 21.062], [3.373, 1.288, 17.188], [6.585, 8.968, 15.543], [3.482, 6.421, 17.084], [8.604, 2.29, 17.175], [10.472, 2.496, 21.056], [1.484, 2.422, 17.585], [10.278, 3.64, 17.406], [6.974, 7.738, 21.06], [8.72, 5.254, 22.821], [1.855, 7.675, 17.252], [1.493, 9.191, 18.521], [0.081, 5.147, 11.723], [5.223, 2.812, 22.873], [3.469, 5.211, 20.868], [0.06, 5.259, 18.689], [5.158, 6.457, 19.332], [6.97, 5.212, 20.866], [3.472, 2.489, 21.06], [5.221, 5.253, 22.823], [3.471, 3.96, 22.451], [8.724, 2.813, 22.877], [1.72, 1.378, 21.346], [5.016, 4.15, 18.119], [5.223, 8.063, 22.874], [6.973, 3.96, 22.449], [1.722, 5.255, 22.83], [10.366, 3.836, 14.2], [6.501, 3.036, 10.293], [8.706, 7.677, 16.352], [8.922, 9.736, 14.678], [4.682, 7.302, 14.715], [5.55, 2.38, 17.807], [0.793, 10.044, 13.863], [1.456, 1.584, 11.272], [3.441, 9.026, 16.96], [5.45, 3.935, 13.18], [6.659, 0.558, 11.687], [3.75, 4.896, 15.169], [7.653, 2.337, 12.032], [0.164, 6.566, 17.272]]}, "structure_after_r2SCAN": {"cell_angstrom": [10.5, 10.5, 28.0], "elements": "Si O Si Si Si O O O O Si O O Si O O O O O Si O O Si O O Si Si O Si O Si O O O O Si O O Si O Si O O O Si Si O Si Si Si O Si O O O Si O O O O O O O O Si O O O O O Si O O O Hf Hf Hf Hf Hf Hf O Hf O Hf O O O O O Hf Hf O O O O Hf O O O Hf O O O O O Hf O O O O Hf Hf Hf Hf O O O O O O O O Hf O Hf O O O Hf O O O O Hf O O O O Hf O Hf O O Hf O Sr Li Sr O O Li Sr Li O O Li Sr O O", "tags": "11110110001110111110001100100110001001000111100100111100011001000011011112122121111121212221122221111212121121221211221111211221112211222222122211111111111111", "positions_angstrom": [[0.502, 6.964, 14.3], [9.548, 6.33, 14.546], [7.094, 7.722, 11.836], [2.238, 7.171, 9.366], [8.864, 7.868, 6.281], [10.274, 2.138, 12.059], [1.506, 5.798, 9.765], [5.533, 2.681, 6.618], [7.373, 4.471, 5.979], [2.384, 2.802, 8.834], [1.854, 10.472, 11.604], [9.088, 3.716, 10.217], [4.387, 7.586, 13.064], [10.433, 10.126, 8.509], [3.876, 9.006, 12.555], [8.875, 1.22, 9.799], [9.747, 7.411, 10.158], [3.197, 1.709, 9.655], [8.299, 7.384, 9.346], [9.747, 3.645, 5.33], [7.304, 3.575, 8.423], [9.928, 2.061, 5.71], [0.958, 8.298, 15.173], [0.316, 7.623, 12.716], [4.35, 5.27, 8.738], [6.373, 3.944, 7.129], [4.058, 9.831, 10.103], [0.784, 9.171, 7.497], [3.167, 4.187, 8.619], [9.892, 6.766, 11.69], [2.504, 4.074, 11.665], [6.188, 0.344, 5.6], [8.029, 0.079, 7.445], [1.421, 7.861, 8.183], [1.244, 4.567, 10.763], [2.064, 2.247, 7.371], [4.922, 0.519, 7.952], [7.253, 9.864, 14.203], [10.311, 8.581, 6.36], [8.949, 4.845, 6.111], [3.718, 6.763, 8.818], [2.324, 8.06, 10.67], [8.315, 6.701, 12.138], [8.526, 4.488, 8.957], [4.544, 0.75, 9.521], [1.906, 10.106, 6.814], [2.13, 1.106, 6.237], [9.015, 2.302, 11.09], [5.07, 1.144, 6.452], [5.334, 5.141, 7.47], [3.304, 1.889, 15.316], [2.175, 3.148, 15.518], [5.691, 1.417, 10.358], [7.826, 5.845, 9.433], [7.746, 10.481, 5.839], [3.649, 1.097, 5.654], [9.071, 6.394, 5.606], [5.186, 4.83, 10.056], [5.659, 6.981, 12.11], [9.815, 1.931, 7.339], [0.899, 1.515, 5.239], [1.559, 5.783, 14.493], [9.45, 4.824, 7.668], [9.256, 0.728, 8.278], [8.181, 7.773, 7.766], [7.981, 8.925, 5.4], [3.378, 6.383, 12.698], [7.066, 9.024, 12.76], [8.751, 1.072, 5.122], [2.97, 9.436, 11.249], [7.246, 8.211, 10.274], [1.097, 3.229, 9.767], [2.691, 0.839, 14.347], [6.857, 9.476, 22.22], [5.084, 8.159, 16.51], [8.607, 6.892, 21.121], [5.104, 1.64, 21.119], [3.453, 5.508, 18.579], [5.105, 6.89, 21.122], [7.468, 3.878, 17.864], [6.689, 5.571, 18.436], [6.926, 1.286, 16.908], [6.561, 2.617, 13.922], [6.512, 6.772, 16.86], [1.604, 0.271, 22.59], [1.82, 4.255, 18.454], [10.36, 5.484, 20.642], [5.357, 9.406, 18.183], [10.356, 9.479, 22.221], [1.605, 6.89, 21.126], [10.352, 10.733, 20.637], [1.607, 1.425, 18.981], [1.668, 6.759, 18.984], [3.354, 10.728, 20.635], [10.356, 4.227, 22.223], [6.857, 2.754, 20.831], [1.603, 3.077, 22.646], [8.606, 9.52, 18.151], [4.313, 4.932, 11.817], [6.472, 0.695, 13.694], [8.598, 6.32, 18.928], [8.607, 8.328, 22.648], [8.644, 1.51, 18.984], [5.105, 0.269, 22.591], [6.891, 10.647, 18.502], [10.357, 8.009, 20.831], [8.127, 3.047, 15.01], [4.788, 2.564, 15.088], [8.604, 0.27, 22.595], [3.488, 10.585, 18.394], [8.607, 1.641, 21.12], [3.356, 9.477, 22.219], [10.226, 10.593, 18.552], [1.605, 8.33, 22.649], [5.079, 1.327, 18.995], [10.342, 1.312, 16.908], [6.858, 10.727, 20.635], [3.355, 8.003, 20.833], [3.235, 1.507, 16.961], [6.465, 9.191, 15.453], [3.387, 6.7, 16.905], [8.5, 2.524, 16.986], [10.355, 2.761, 20.828], [1.381, 2.666, 17.366], [10.164, 3.889, 17.185], [6.856, 8.003, 20.832], [8.602, 5.519, 22.592], [1.752, 7.939, 17.072], [1.36, 9.449, 18.325], [0.045, 5.221, 11.703], [5.106, 3.077, 22.645], [3.352, 5.476, 20.639], [-0.046, 5.507, 18.465], [5.048, 6.695, 19.095], [6.853, 5.477, 20.637], [3.355, 2.754, 20.832], [5.104, 5.518, 22.595], [3.354, 4.225, 22.222], [8.607, 3.078, 22.648], [1.603, 1.642, 21.117], [4.854, 4.417, 17.78], [5.106, 8.328, 22.646], [6.856, 4.225, 22.22], [1.605, 5.52, 22.602], [10.391, 4.027, 14.19], [6.452, 3.036, 10.302], [8.602, 7.878, 16.184], [8.799, 9.924, 14.537], [4.675, 7.448, 14.615], [5.43, 2.626, 17.514], [0.624, 10.312, 13.682], [1.483, 1.697, 11.268], [3.342, 9.281, 16.793], [5.456, 4.113, 13.086], [6.622, 0.58, 11.697], [3.76, 5.073, 15.13], [7.623, 2.418, 11.953], [0.062, 6.814, 17.074]]}, "run_times": ["melt and quench of 2 cells with the learned potential PET-MAD, 64 runs (158 atoms): 2,682 to 5,552 s each on 4 vCPUs (AMD EPYC, Intel Xeon).", "r²SCAN relaxation, 128 runs (158 atoms): 75 to 1,528 s each on 16 vCPUs (AMD EPYC, Intel Xeon).", "HSE06 single point, 4 runs (158 atoms): 374 to 922 s each on 16 vCPUs (AMD EPYC, Intel Xeon)."]}